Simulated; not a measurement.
{"formula": "Cs3IrCl7", "space_group": "P4/mbm", "property": "relaxed structure and formation energy", "method": {"name": "r²SCAN+rVV10", "program": "Our DFT code, and our DFT code for spin–orbit coupling, in r²SCAN's locally collinear form"}, "notes": ["A learned potential took the relaxation's first steps, and DFT finished it. No distortion of lower symmetry was looked for, except any that an order of spins or orbitals brings, so the crystal may be unstable against one.", "The values with spin–orbit coupling rest on a further run, with no atom moved and the spins started along c. All the others leave it out. In our tests on six compounds, our DFT code and VASP differed by 0.01 eV per atom on average in the coupling's effect on the formation energy.", "The hull is built from a list of measured and predicted phases of these elements, in the same method. Most of those were relaxed by a learned potential and then loosely by DFT, which in a few left the potential's cell as it was.", "In our tests the cohesive energies of 22 transition metals missed by 0.4 eV per atom on average, and a compound carries its elements' errors in proportion.", "A label such as Cs1 counts that element's sites, in the structure's order.", "The formation energy is relative to bcc Cs, fcc Ir and Cl₂ molecules.", "Our list of phases has no other structure of this formula, so none was compared.", "Its gap is called direct or indirect in the zone of the magnetic cell, which is twice as large as the crystal's primitive cell and folds its bands.", "Without a U, the gap in r²SCAN+rVV10 of a compound with moments on an open d shell can be several times too narrow.", "The magnetic orders were compared without spin–orbit coupling, which is strong on Ir, and can change which is lowest.", "r²SCAN+rVV10 can choose the wrong magnetic order, or give one to a crystal that really has none."], "values": {"formation_energy_eV_per_atom": -1.662, "energy_above_hull_meV_per_atom": 32, "cohesive_energy_eV_per_atom": 3.4, "band_gap_eV": 0.33, "gap_is_direct": false, "least_direct_gap_eV": 0.34, "density_g_per_cm3": 4.05, "volume_Å3_per_atom": 31.25, "magnetic_order": "antiferromagnetic", "kind_of_order_is_decided_in_this_method": true, "net_moment_μB_per_formula_unit": 0.0, "formation_energy_with_spin_orbit_eV_per_atom": -1.685, "band_gap_with_spin_orbit_eV": 0.52, "dimensions_of_bonding": 3, "is_polar": false, "nearest_neighbours_Å": {"Ir–Cl": 2.31, "Cs–Cl": 3.41}, "neighbours": {"Cs1": "6 Cl (2 at 3.54 and 4 at 3.66 Å) [CsCl₆ octahedron; 8 more Cl at 4.27 Å]", "Cs2": "10 Cl at 3.41 to 3.62 Å", "Ir": "6 Cl (4 at 2.31 and 2 at 2.35 Å) [IrCl₆ octahedron]", "Cl1": "6 Cs (2 at 3.54 and 4 at 3.62 Å)", "Cl2": "1 Ir at 2.35 Å and 4 Cs (2 at 3.54 and 2 at 3.66 Å)", "Cl3": "1 Ir at 2.31 Å and 3 Cs (1 at 3.41 and 2 at 3.55 Å)"}, "lowest_mixture_of_other_formulas": [{"formula": "Cs2IrCl6", "space_group": "Fm-3m", "share_of_atoms": 0.818, "formation_energy_eV_per_atom": -1.55, "structure_is_from": "the Materials Project"}, {"formula": "CsCl", "space_group": "Pm-3m", "share_of_atoms": 0.182, "formation_energy_eV_per_atom": -2.341, "structure_is_from": "the Materials Project"}], "energy_above_that_mixture_meV_per_atom": 32}, "structure": {"cell": {"a": 9.854, "c": 7.08}, "sites": [["Cs", "2a", 0, 0, 0], ["Cs", "4h", 0.1799, 0.6799, 0.5], ["Ir", "2d", 0, 0.5, 0], ["Cl", "2b", 0, 0, 0.5], ["Cl", "4g", 0.1689, 0.6689, 0], ["Cl", "8k", 0.3828, 0.8828, 0.2308]], "relaxed_in": "r²SCAN+rVV10", "before_relaxation": {"source": "a calculated one from the Alexandria database", "space_group": "P4/mbm", "cell": {"a": 10.184, "c": 7.293}, "sites": [["Cs", "2a", 0, 0, 0], ["Cs", "4h", 0.1809, 0.6809, 0.5], ["Ir", "2d", 0, 0.5, 0], ["Cl", "2b", 0, 0, 0.5], ["Cl", "4g", 0.163, 0.663, 0], ["Cl", "8k", 0.3855, 0.8855, 0.2277]]}}, "notes_on_the_results": {"notes": ["Spin–orbit coupling takes its largest spin moment from 0.54 to 0.13 μB.", "The two runs' gaps are 0.54 eV with the coupling and 0.35 eV without it, and the gap that is given adds that change to the ground state's own.", "With spin–orbit coupling, Ir's spin density can point many ways within each atom, and r²SCAN has no unique form for that. The run with it takes the locally collinear form, which follows the spin's direction at each point. The gap and Ir's spin can depend strongly on that choice, and on the code. The projected form, which is our DFT code's default and takes only the spin along one axis, tends to give narrower gaps, and the multicollinear form wider ones. None is known to be the most accurate. We haven't tested this form's energies or densities of states against another code."], "on_the_method": {"known_error": "On compounds with a large volume per atom in our tests, it missed measured formation enthalpies by 0.06 eV per atom and volumes by 1.7% on average. Its competing phases and elements may have used any of our builds. Put on one zero, their energies agreed within 0.13 meV per atom in nine of ten, but about one magnetic run in fifty ended in another state."}}, "run_times": {"relaxation_and_ground_state": ["The learned potential PET-MAD, first guess at the structure, which DFT may not use (22 atoms): 10 s on 4 vCPUs (Intel Xeon).", "Our DFT code, r²SCAN+rVV10 single point, 2 runs (22 atoms): 23 s (36 k-points, light settings) and 54 s (16 k-points, spin-polarised) on 4 vCPUs (Intel Xeon).", "Our DFT code, r²SCAN+rVV10 single point, 11 runs (spin-polarised): from 12 s (22 atoms, 36 k-points, light settings) to 62 s (44 atoms, 32 k-points) on 16 vCPUs (Intel Xeon), summing to 5.3 min.", "Our DFT code, r²SCAN+rVV10 relaxation (22 atoms, 24 k-points, spin-polarised, 5 steps): 28 s on 16 vCPUs (Intel Xeon).", "Our DFT code, r²SCAN+rVV10 single point with band energies, 2 runs (44 atoms, 32 k-points, spin-polarised): 61 s (bands at 23 k-points) and 4.6 min (bands at 46 k-points) on 16 vCPUs.", "Our DFT code, r²SCAN+rVV10 single point with band energies (44 atoms, 8 k-points, bands at 12 k-points, spin-polarised): 90 s on 16 vCPUs (Intel Xeon).", "Our DFT code, r²SCAN+rVV10+SOC single point with band energies (44 atoms, 8 k-points, bands at 12 k-points, with a search for the band edges over many further k-points): 9.8 min on 16 vCPUs (Intel Xeon).", "Together these used 6.2 vCPU-hours."]}}